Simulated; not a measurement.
{"property": "binding energies and charge levels of a defect pair", "host": "fluorite CaF₂", "formula": "CaF2", "space_group": "Fm-3m", "defect": "La on a site of Ca next to Na on a site of Ca", "symbol": "La_Ca–Na_Ca", "method": "The defects' values and the gaps are calculated by DFT, and not measured. The main ones are the hybrid HSE06's, with PBE0's and r²SCAN's beside them where those were obtained. The program is the DFT code, a plane-wave PAW code, at 420 eV, with one mean-value k-point in each supercell. In every functional the cell is held at r²SCAN's lattice, and the host's sites and the distances between them are r²SCAN's. At each charge r²SCAN relaxed many starts in the small cell (sites, bonds made or broken, spins and random moves), and the best of those in the main cell. HSE06 then relaxed the best few at the charges that might be stable, with further starts where a carrier might settle on one atom. PBE0, whose gap is wider, relaxed HSE06's lowest states again. Charged cells have Kumagai and Oba's correction (Phys. Rev. B 89, 195205), by our own code, with the static permittivity. Band edges are the perfect crystal's in the same functional, a hybrid's from a coarse mesh plus r²SCAN's change to a fine one, and they aren't shifted to the measured gap. As a check of the size, r²SCAN's lowest structures were relaxed again in the large cell. There is no spin–orbit coupling, dispersion term or vibrational energy. Each run's spin is collinear and fixed. Open shells with no net spin were tried only on dangling bonds in a covalent crystal, or where some moments had turned over by themselves. Holes on separate anions were mostly tried only with parallel spins, so their net spin is undecided.", "known_error": "Against 60 measured levels of pairs, most of them in Si and none a deep one in an oxide, this method's HSE06 missed by 0.09 eV on average and by at most 0.42, so close levels or spins may be in the wrong order, and 14 of the 60 came out metastable or at or beyond a band's edge. Against 18 measured binding energies HSE06 missed by 0.21 eV on average and by at most 0.74, nearly always binding too strongly. Other functionals' values weren't checked against measurements. Levels in wide-gap oxides and nitrides are probably less sure, since they move with the share of exact exchange. The large cell moved about 95% of r²SCAN's levels and bindings by 0.09 eV or less, though it tends to move a layered host's further. Searching 61 defects again, with three times the random moves, found a lower state in HSE06 for 5 of them, by 0.2 to 0.5 eV, and at 7 of 183 stable charges.", "definitions": "The two parts are nearest neighbours of their kinds of site, and an interstitial lies beside its partner or on an atom beside it. A binding energy is the separate parts' energy less the pair's, so it's positive where they attract. At a fixed charge the parts share it in the cheapest way that their counted states allow, which may leave a hole (h⁺) or an electron (e⁻) to the crystal. At a given Fermi level each has its own stable charge, and electrons come and go at that level. A neutral defect is the lowest of its neutral state and its charged ones with their carriers given to the crystal, at the band's edge or self-trapped. Each charge has the lowest sites, shape and spin that were found for it, so a level may join states on unlike sites. Levels are thermodynamic. Stable charges, structures and unlabelled values are HSE06's. A level at or just beyond an edge is of a localised state, and may lie inside the real gap, above all where HSE06's is too narrow. Another functional's values are for the same charges, from its own valence band, and may lie outside its own gap. They're left out where no such state was obtained in it, or its lowest isn't counted. A state isn't counted if a carrier has over 30% of its weight spread on the far half of the atoms, so shallow, hydrogen-like levels are missing, and such a donor or acceptor shows as charged across the gap. Nor is one in which the host breaks down at an extreme charge, by joining its anions with more holes than the parts bring or by further atoms leaving their sites, though most that have a milder charge's shape do count, as do most pairs with v_O at +2. Such states weren't searched in full. A state's energy is its cell's less the perfect cell's, with its electrons exchanged at the valence band's top and no reservoir for its atoms. Its nearest atoms are in Å from its middle. An atom's moment is the spin in its share of the cell, which can be a neighbour's dangling bond's. A small v is a vacancy.", "notes_with_values_in_HSE06_unless_they_name_another_method": ["Some of these results are doubtful; see the notes after them."], "band_gap_eV": {"HSE06": 9.45, "PBE0": 10.22, "r2SCAN": 8.03}, "binding_energies": {"at_fixed_charge": [{"reaction": "La_Ca(+1) + Na_Ca(0) → La_Ca–Na_Ca(+1)", "binding_eV": {"HSE06": 0.21, "PBE0": 0.21, "r2SCAN": 0.16, "r2SCAN_in_the_large_cell": 0.18}}, {"reaction": "La_Ca(+1) + Na_Ca(-1) → La_Ca–Na_Ca(0)", "binding_eV": {"HSE06": 0.59, "PBE0": 0.6, "r2SCAN": 0.6, "r2SCAN_in_the_large_cell": 0.56}}, {"reaction": "La_Ca(0) + Na_Ca(-1) → La_Ca–Na_Ca(-1)", "binding_eV": {"HSE06": 0.1, "PBE0": 0.1, "r2SCAN": 0.11, "r2SCAN_in_the_large_cell": 0.09}}, {"reaction": "La_Ca(-1) + Na_Ca(-1) → La_Ca–Na_Ca(-2)", "binding_eV": {"HSE06": -0.26, "PBE0": -0.25, "r2SCAN": -0.24, "r2SCAN_in_the_large_cell": -0.26}}], "by_fermi_level_in_HSE06": [{"fermi_level": "the host's own trapped hole's", "reaction": "La_Ca(+1) + Na_Ca(+1) + e⁻ → La_Ca–Na_Ca(+1)", "binding_eV": {"HSE06": -0.07}}, {"fermi_level": "mid-gap", "reaction": "La_Ca(+1) + Na_Ca(-1) → La_Ca–Na_Ca(0)", "binding_eV": {"HSE06": 0.59}}, {"fermi_level": "the conduction band's bottom", "reaction": "La_Ca(-2) + Na_Ca(-1) → La_Ca–Na_Ca(-2) + e⁻", "binding_eV": {"HSE06": -0.36}}], "between_neutral_defects_in_HSE06": {"binding_eV": {"HSE06": 8.0}, "with_their_carriers_in_the_crystal": []}}, "stable_charges_in_HSE06": [1, 0, -1, -2], "charge_transition_levels": [{"transition": "(+1/0)", "above_valence_band_eV": {"HSE06": 0.82, "PBE0": 1.21, "r2SCAN": -0.09, "r2SCAN_in_the_large_cell": -0.05}, "below_conduction_band_in_HSE06_eV": 8.63}, {"transition": "(0/-1)", "above_valence_band_eV": {"HSE06": 9.1, "PBE0": 9.5, "r2SCAN": 7.86, "r2SCAN_in_the_large_cell": 7.85}, "below_conduction_band_in_HSE06_eV": 0.35}, {"transition": "(-1/-2)", "above_valence_band_eV": {"HSE06": 9.14, "PBE0": 9.53, "r2SCAN": 8.05, "r2SCAN_in_the_large_cell": 8.03}, "below_conduction_band_in_HSE06_eV": 0.31}], "parts_alone": {"La_Ca": {"stable_charges_in_HSE06": [1, 0, -1, -2], "charge_transition_levels": [{"transition": "(+1/0)", "above_valence_band_eV": {"HSE06": 8.61, "PBE0": 9.01, "r2SCAN": 7.37, "r2SCAN_in_the_large_cell": 7.38}, "below_conduction_band_in_HSE06_eV": 0.84}, {"transition": "(0/-1)", "above_valence_band_eV": {"HSE06": 8.78, "PBE0": 9.18, "r2SCAN": 7.7, "r2SCAN_in_the_large_cell": 7.68}, "below_conduction_band_in_HSE06_eV": 0.67}, {"transition": "(-1/-2)", "above_valence_band_eV": {"HSE06": 9.35, "r2SCAN": 8.13}, "below_conduction_band_in_HSE06_eV": 0.11}]}, "Na_Ca": {"stable_charges_in_HSE06": [1, 0, -1], "charge_transition_levels": [{"transition": "(+1/0)", "above_valence_band_eV": {"HSE06": 0.68, "PBE0": 1.07, "r2SCAN": -0.22, "r2SCAN_in_the_large_cell": -0.19}, "below_conduction_band_in_HSE06_eV": 8.77}, {"transition": "(0/-1)", "above_valence_band_eV": {"HSE06": 1.2, "PBE0": 1.6, "r2SCAN": 0.35, "r2SCAN_in_the_large_cell": 0.33}, "below_conduction_band_in_HSE06_eV": 8.25}]}}, "states": [{"method": "HSE06", "charge": 1, "stable_for_fermi_levels_eV": [0.0, 0.82], "net_spin_μB": 1, "structure": "One Na lies on an 8-fold site of Ca, with 8 F at 2.30 to 2.45 Å. One La lies on an 8-fold site of Ca, with 8 F at 2.35 to 2.40 Å. Those two atoms are 3.66 Å apart. Its largest moments, in μB, are 0.50 on F and 0.49 on F.", "energy_eV": {"HSE06": -4104.639}, "of_which_Kumagai_Oba_correction_eV": 0.219, "nearest_atoms": ["Na 1.29 -0.01 1.29", "La -1.29 0.01 -1.29", "F 0.02 -1.43 0.02", "F 0.03 1.43 0.02", "F 2.77 0.96 2.77", "F 2.77 -0.98 2.77", "F -2.69 -1.37 0.07", "F 0.08 1.37 -2.70", "F -2.70 1.38 0.07", "F 0.07 -1.37 -2.70", "F -2.68 1.38 -2.68", "F -2.68 -1.38 -2.68", "F 0.03 1.41 2.82", "F 2.81 -1.43 0.04", "F 2.82 1.42 0.04", "F 0.03 -1.44 2.82"], "next_state_found": {"method": "HSE06", "higher_by_eV": {"HSE06": 0.03}, "net_spin_μB": 1, "structure": "One Na lies on an 8-fold site of Ca, with 8 F at 2.25 to 2.53 Å. One La lies on an 8-fold site of Ca, with 8 F at 2.35 to 2.41 Å. Those two atoms are 3.79 Å apart. Its largest moments, in μB, are 0.49 on F and 0.49 on F."}}, {"method": "HSE06", "charge": 0, "stable_for_fermi_levels_eV": [0.82, 9.1], "net_spin_μB": 0, "structure": "One Na lies on an 8-fold site of Ca, with 8 F at 2.36 to 2.51 Å. One La lies on an 8-fold site of Ca, with 8 F at 2.34 to 2.41 Å. Those two atoms are 3.90 Å apart.", "energy_eV": {"HSE06": -4103.822}, "of_which_Kumagai_Oba_correction_eV": 0, "nearest_atoms": ["Na -1.38 0.00 1.38", "La 1.38 0.00 -1.38", "F 0.08 1.43 -0.08", "F 0.08 -1.44 -0.08", "F -2.72 1.41 2.72", "F -2.72 -1.40 2.72", "F 2.81 -1.37 -0.03", "F 0.04 -1.37 -2.81", "F 2.81 1.37 -0.03", "F 0.03 1.37 -2.81", "F 2.78 1.38 -2.78", "F 2.78 -1.37 -2.78", "F -2.70 -1.41 -0.10", "F 0.10 1.41 2.70", "F 0.10 -1.41 2.70", "F -2.71 1.41 -0.10"]}, {"method": "HSE06", "charge": -1, "stable_for_fermi_levels_eV": [9.1, 9.14], "net_spin_μB": 1, "structure": "One Na lies on an 8-fold site of Ca, with 8 F at 2.28 to 2.52 Å. One La lies on an 8-fold site of Ca, with 8 F at 2.39 to 2.51 Å. Those two atoms are 3.91 Å apart. Its largest moments, in μB, are 0.29 on La.", "energy_eV": {"HSE06": -4094.722}, "of_which_Kumagai_Oba_correction_eV": 0.156, "nearest_atoms": ["Na -1.38 0.09 1.38", "La 1.38 -0.09 -1.38", "F -0.08 -1.28 0.09", "F -2.72 1.47 2.72", "F -2.71 -1.34 2.73", "F 0.07 1.48 -0.07", "F -2.72 1.48 -0.10", "F 2.91 -1.27 0.09", "F -0.08 -1.28 -2.90", "F 0.12 1.46 2.71", "F 2.90 -1.27 -2.90", "F 2.83 1.41 -0.02", "F 0.03 1.42 -2.82", "F -2.75 -1.36 -0.12", "F 2.80 1.42 -2.79", "F 0.14 -1.37 2.76"], "next_state_found": {"method": "HSE06", "higher_by_eV": {"HSE06": 0.07}, "net_spin_μB": 1, "structure": "One La lies on an 8-fold site of Ca, with 8 F at 2.38 to 2.51 Å. One Na lies on an 8-fold site of Ca, with 8 F at 2.40 to 2.50 Å. Those two atoms are 3.76 Å apart. Its largest moments, in μB, are 0.33 on La."}}, {"method": "HSE06", "charge": -2, "stable_for_fermi_levels_eV": [9.14, 9.45], "net_spin_μB": 0, "structure": "One F lies between the sites, with 1 La at 2.42 Å, 4 Ca at 2.49 to 2.81 Å and 7 F at 2.49 to 2.67 Å. One La lies on an 8-fold site of Ca, with 8 F at 2.42 to 2.52 Å. One Na lies on an 8-fold site of Ca, with 8 F at 2.28 to 2.52 Å. A 4-fold site of F is empty, 2.15 Å from the F, 2.23 Å from the La and 5.98 Å from the Na.", "energy_eV": {"HSE06": -4085.58}, "of_which_Kumagai_Oba_correction_eV": 0.729, "nearest_atoms": ["F 0.43 1.56 -0.42", "La 0.34 -0.85 -0.34", "Na -2.44 -1.04 2.44", "Ca 0.37 1.69 -2.91", "Ca 2.91 1.69 -0.37", "F -1.16 0.33 1.16", "Ca 3.01 -0.95 -3.01", "F -3.79 -2.41 3.79", "F -3.79 0.40 3.78", "F -1.26 0.29 -1.75", "F 1.75 0.29 1.26", "F -3.81 -2.42 0.98", "F -0.98 -2.43 3.81", "F -1.07 -2.38 -1.72", "F -1.01 -2.50 1.00", "F 1.72 -2.39 1.07", "F 1.65 -2.53 -1.66", "F 1.75 3.22 -1.75", "F -0.96 0.40 3.85", "F -3.85 0.42 0.96", "F 1.72 3.12 1.14", "F -1.13 3.13 -1.72", "F -1.10 3.13 1.11", "Ca 0.33 4.32 -0.32", "Ca -2.38 1.71 -0.28", "Ca 0.28 1.71 2.38"], "next_state_found": {"method": "HSE06", "higher_by_eV": {"HSE06": 0.08}, "net_spin_μB": 0, "structure": "One F lies between the sites, with 8 F at 2.47 to 2.58 Å, 1 La at 2.50 Å and 3 Ca at 2.59 to 2.69 Å. One La lies on an 8-fold site of Ca, with 8 F at 2.39 to 2.56 Å. One Na lies on an 8-fold site of Ca, with 8 F at 2.24 to 2.53 Å. A 4-fold site of F is empty, 4.41 Å from the F, 2.36 Å from the La and 4.58 Å from the Na."}}, {"method": "HSE06", "charge": -3, "stable_for_fermi_levels_eV": null, "net_spin_μB": 1, "structure": "One F lies between the sites, with 1 La at 2.40 Å, 4 Ca at 2.43 to 2.87 Å and 7 F at 2.47 to 2.73 Å. One La lies on an 8-fold site of Ca, with 8 F at 2.40 to 2.61 Å. One Na lies on an 8-fold site of Ca, with 8 F at 2.26 to 2.52 Å. A 4-fold site of F is empty, 2.09 Å from the F, 2.14 Å from the La and 5.94 Å from the Na. Its largest moments, in μB, are 0.43 on La and 0.10 on F.", "energy_eV": {"HSE06": -4075.865}, "of_which_Kumagai_Oba_correction_eV": 1.725}], "search": {"charges_tried": [-4, -3, -2, -1, 0, 1, 2], "r2SCAN_relaxations_in_the_small_cell": 434, "r2SCAN_relaxations_in_the_main_cell": 53, "HSE06_relaxations": 26}, "host_crystal": {"lattice": "relaxed in r²SCAN", "primitive_cell_Å": ["2.7193 -2.7193 0.0000", "-2.7193 0.0000 -2.7193", "2.7193 2.7193 0.0000"], "atoms_Å": ["Ca 0.0000 0.0000 0.0000", "F 1.3596 -1.3596 -1.3596", "F 1.3596 1.3596 -1.3596"], "static_permittivity_in_r2SCAN_xx_yy_zz": [7.2, 7.2, 7.2], "supercells": {"small": {"atoms": 72, "nearest_image_Å": 10.2}, "main": {"atoms": 120, "nearest_image_Å": 12.8, "matrix": [[-4, -3, -1], [-2, 2, 1], [-2, -3, -4]], "k_point": [0.23, -0.23, 0.25]}, "large": {"atoms": 240, "nearest_image_Å": 16.3}}}, "notes_on_the_results": {"notes_with_values_in_HSE06_unless_they_name_another_method": ["La_Ca–Na_Ca(-2) has more of the host's atoms off their sites than at 0, so its further carriers may be held by the rearranged host as much as by the defect.", "La_Ca(-1) has more of the host's atoms off their sites than at +1, so its further carriers may be held by the rearranged host as much as by the defect.", "La_Ca(-2) has more of the host's atoms off their sites than at +1, so its further carriers may be held by the rearranged host as much as by the defect.", "La_Ca(-2) has more electrons than such parts usually hold, near the conduction band, so some may be the host's own.", "La_Ca(-2) wasn't searched in full, and its shape wasn't carried to further charges or to pairs, so a pair's binding against it may be too weak.", "In HSE06 the host traps a hole by itself, 0.40 eV from the band's edge, so a further one that a defect holds no more than 0.05 eV deeper isn't counted."]}, "run_times": ["search of many r²SCAN relaxations, four at a time, in the small cell, 10 runs (72 atoms): 399 to 2,593 s each on 16 vCPUs (AMD EPYC).", "r²SCAN relaxation, in the main cell, 54 runs: 33 to 443 s each on 8 vCPUs (AMD EPYC, Intel Xeon).", "HSE06 band edges, in the primitive cell (3 atoms): 7 s on 32 vCPUs (AMD EPYC).", "r²SCAN band edges, in the primitive cell, 2 runs (3 atoms): 5 to 17 s each on 32 vCPUs (AMD EPYC).", "HSE06 relaxation, in the main cell, 27 runs: 5 to 19 s each on one H100.", "r²SCAN relaxation, in the large cell, 6 runs: 4 to 10 s each on one H100.", "PBE0 relaxation, in the main cell, 6 runs: 5 to 7 s each on one H100.", "PBE0 band edges, in the primitive cell (3 atoms): 6 s on 32 vCPUs (AMD EPYC)."]}